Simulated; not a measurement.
{"formula": "HgZn3S4", "space_group": "Pmn2_1", "property": "large polarons", "method": {"name": "r²SCAN, by Fröhlich's model and Feynman's solution of it, from the band masses, the Born charges and the vibrations at Γ", "program": "dft", "known_error": "In our tests on six simple semiconductors and halides, the electrons' coupling lay within 20% of the value that follows from measurements in five (listed by Devreese, arXiv:cond-mat/0004497) and was half of it in CuCl (whose measured phonon we took from memory), and holes, edges of d or f bands and compounds of Pb, Bi or Po weren't tested."}, "notes": ["Spin–orbit coupling is left out. Where an edge is made of the levels of Hg, other than s levels, it can change that carrier's mass severalfold, and the other values change with the mass.", "Masses are in electron masses, at the polar phonons' energy from each band edge, and α is the Fröhlich coupling. The model leaves out short-range forces, which can trap a carrier whatever its α.", "The remaining notes are on the crystal's structure and ground state.", "The gap in r²SCAN is typically 20 to 30% too narrow, by our tests."], "structure": {"cell": {"a": 7.788, "b": 6.739, "c": 6.4}, "sites": [["Hg", "2a", 0, 0.1646, 0], ["Zn", "2a", 0, 0.8254, 0.495], ["Zn", "4b", 0.2494, 0.3358, 0.4933], ["S", "2a", 0, 0.1605, 0.3981], ["S", "2a", 0, 0.8086, 0.86], ["S", "4b", 0.2352, 0.657, 0.3584]], "relaxed_in": "r²SCAN", "starting_structure": "a calculated one from the Alexandria database"}, "values": {"electron_frohlich_coupling": 0.616, "electron_polaron_binding_meV": 20, "electron_polaron_mass_m_e": 0.2, "hole_frohlich_coupling": 1.3, "hole_polaron_binding_meV": 43, "hole_polaron_mass_m_e": 1.1, "mean_longitudinal_polar_phonon_meV": 33}, "ground_state": {"method": "r²SCAN", "program": "dft", "energy_above_hull_meV_per_atom": 16, "magnetic_order": "none"}, "notes_on_the_results": {"notes": ["ε∞ is 6.01 and ε₀ is 10.4, and 1/ε∞ − 1/ε₀, as a mean over directions, is 0.0701. The longitudinal polar modes that screen most lie between 12 and 42 meV. One mean stands for them only roughly.", "Electrons, at Γ: the conductivity mass is 0.18, and α uses ⟨√m⟩² = 0.18. Summed over the polar modes, α is 0.62, and with a mean phonon of 33 meV the length √(ħ/2mω) is 25.7 Å. The polaron is bound by 20.4 meV, and its mass is 0.20.", "Holes, at Γ: the conductivity mass is 0.81, and α uses ⟨√m⟩² = 0.78. Summed over the polar modes, α is 1.30, and with a mean phonon of 33 meV the length √(ħ/2mω) is 12.2 Å. The polaron is bound by 43.5 meV, and its mass is 1.1. With the band's anisotropy, the coupling adds to the polaron's mass, to first order, as α = 1.66 would in a round band. By direction and band, the masses run from about 0.20 to 1.6 or more, so one mass stands for them only roughly.", "Each band within 0.12 eV of an edge is calculated out to 0.4 Å⁻¹ from it, and interpolated smoothly between the calculated directions. The conductivity mass is from the carriers' mean squared speed in those bands, by Boltzmann's weights. Their kT is set to two fifths of the phonons' energy, so that a parabolic band's current would be carried at that energy.", "For the coupling and the range of masses, a band is taken as a parabola in each direction, which understates α and the polaron's mass where it flattens further out. Where it doesn't reach the phonons' energy, the parabola is fitted where it comes nearest to that, and is rough. In the coupling, a split-off band counts by its Boltzmann factor at 300 K, or is left out if it's over 0.04 eV away and flat in some direction. A polaron's mass is the conductivity mass times the factor that Feynman's whole solution gives for the ellipsoid that best fits its band."]}, "run_times": {"this_property": ["r²SCAN DFPT Γ-point phonons, permittivity and Born charges with their ground state (16 atoms, 48 k-points, further k-points of its own for the field's response): 1.8 min on 16 vCPUs (AMD EPYC).", "r²SCAN single point with band energies (16 atoms, 36 k-points, bands at 56 k-points): 15 s on 16 vCPUs (AMD EPYC).", "Together these used 32 vCPU-minutes."]}}